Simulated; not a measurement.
{"property": "formation energy and charge levels of a defect in a 2D semiconductor or insulator", "host": "monolayer MoS₂ (2H)", "formula": "MoS2", "defect": "Pd on a site of Mo beside an adatom of H", "symbol": "Pd_Mo–H_ad", "series": ["Atoms on a site of Mo, beside an adatom of H, in monolayer MoS₂, with what is put in changing", "Monolayers with Pd on the site of a cation beside H as an adatom, with the host changing"], "method": "Plane-wave PAW DFT in our DFT code, on a free-standing monolayer that repeats only in its plane, with no symmetry and no vibrations. r²SCAN+rVV10 made 113 rough relaxations in a cell of 48 sites at one k-point, from different sites, remade bonds, random moves and net spins, and from the lowest neutral shapes among 120 relaxations in a learned potential. The search had no starts from the learned potential PET-MAD. In 3,051 other cases its starts gave a neutral form over 0.1 eV (4% of a typical gap) below the other first starts' in 1.0%, and such a form of another defect in 2.4%. That test covered only neutral states. r²SCAN+rVV10 relaxed the lowest few at each charge in the main cell of 108 sites at Γ, and HSE06, which has no dispersion here, relaxed the lowest few of those, and each charge's shape at the next. r²SCAN+rVV10 also tried HSE06's lowest. rev-vdW-DF2 relaxed only r²SCAN+rVV10's lowest, or failing that HSE06's. Each of these three functionals has its own lattice, which is held. Forces were brought under 0.025 eV/Å. The charges from −2 to +2 were tried. The screened hybrid is a single point on HSE06's structure. It is r²SCAN with a share of exact exchange that follows the sheet's calculated screening, from 6% at short range to 100% at long range. Spin–orbit coupling is only in the values that name it, which are single points with any moment along the normal. Each listed charge's lowest state in the main cell was tested by our DFT code's search for lower electronic states. A charged cell is corrected to a lone defect by our own form of the dielectric-slab correction (after Komsa and others, Phys. Rev. X 4, 031044), with r²SCAN+rVV10's static polarisabilities and the far atoms' potentials.", "lab_check_and_known_error": "This kind missed its lab check for levels, sites and ionisation energies, and passed it for the type of doping. The levels were measured by tunnelling in Mo and W dichalcogenides on substrates, while these sheets are free, and are themselves uncertain by 0.1 to 0.35 eV. With spin–orbit shifts added, HSE06's one-electron levels missed 21 measured depths by 0.30 eV on average (14% of the gap, against a mark of 10%), mostly by being shallower, and ordered 87% of clearly different pairs rightly. Its charge transition levels missed 12 by 0.29 eV (15%), the screened hybrid's by 0.27 (14%), and both ordered only 55% rightly. HSE06 had the measured type of doping in 24 of 26 cases, and the site, shape or spin in 10 of 14, some of them measured on thicker crystals, and two hosts' ionisation energies missed by 3% on average. Before doubtful measurements were set aside those were 25 of 29, 10 of 15 and, for three hosts, 6%. No formation energy was checked against a measurement. In r²SCAN+rVV10, and mostly in Mo and W dichalcogenides, a cell about twice as large moved formation energies and levels by 0.02 eV on average (under 1% of the mean energy or gap), though a shallow carrier's can move by 0.2. In that functional VASP repeated 49 formation energies to 0.02 eV on average (0.7% of their mean size), and 99 levels to under 0.01 eV (0.3% of the gap). In 59 cases from across this kind, a search with three times the starts found an HSE06 state that was over 0.1 eV lower (4% of a typical gap) at 10 of 195 charges, by up to 0.85 eV, though at none in a Mo or W dichalcogenide.", "definitions": "A defect counts as named while its guests stay near their sites and no other atom leaves its own by most of a bond. Other defects of the same atoms, such as swaps, weren't searched in full. Charge transition levels are thermodynamic, between the lowest shapes and spins found at each charge, and include the weakly screened energy of charging a sheet in vacuum. Of the band gaps, only the screened hybrid's and G₀W₀'s have that energy too, so a level just beyond another method's edge (a negative depth) can be inside a free sheet's gap. The screened hybrid's depths can be a few tenths of an eV too large, as its gap is mostly wider than G₀W₀'s and lacks spin–orbit coupling. A substrate or a dielectric would narrow the gap, and make donors and acceptors shallower. A carrier spreads over the cell if its mean weight on the outer half of the atoms is over 60% of that on all. A charge that is only such a carrier isn't counted, and a method that doesn't hold a charge has no value for its levels. A defect that is positive at mid-gap acts as a donor, and one that is negative as an acceptor, while a neutral one may still be a deep trap. There two charges are given where a level lies within 0.1 eV, and a neutral defect's spread carrier counts as given up. The screening length is 2π times the in-plane polarisability. One-electron levels are Kohn–Sham eigenvalues above that method's valence band, aligned by the far atoms with no charge correction. They're among the ten bands on either side of the last filled one, less those that spread over the cell. Without spin or spin–orbit coupling each holds two electrons. HSE06's solid reservoirs have r²SCAN+rVV10's cells, which are scaled to its own minimum unless they hold layers, chains or molecules. In a limit that is rich in one of the host's elements, the monolayer sets the other's, and no further compound is considered. A method in which the monolayer is unstable against its elements has no such limits. Heights count from the bent sheet, and nearest atoms are in Å from the defect's middle, with z along the normal. Moments are Hirshfeld's. A small v is a vacancy.", "notes": ["HSE06 suits metals poorly, so its formation energies that rest on metallic Pd are less sure, though the levels don't rest on that. In HSE06, r²SCAN+rVV10 and rev-vdW-DF2 that metal has a cohesion of about 3.0, 4.4 and 4.0 eV an atom.", "Pd_Mo–H_ad(+1) has another spin within 0.05 eV in HSE06, so its spin is undecided.", "Pd_Mo–H_ad(+1) has opposed moments in HSE06, which favours them, so it may be a broken-symmetry stand-in for the true spin state. Its largest moment is 0.4 μB there, and 0.4 in r²SCAN+rVV10.", "In HSE06 the level to the charge -2 lies well inside the conduction band, and isn't listed."], "host_values": {"lattice_constants_Å": {"HSE06": [3.15], "r²SCAN+rVV10": [3.172], "rev-vdW-DF2": [3.17]}, "bonds_in_HSE06_Å": {"Mo–S": [2.39]}, "band_gap_eV": {"HSE06": 2.22, "screened hybrid": 2.75, "r²SCAN+rVV10": 1.77, "rev-vdW-DF2": 1.73, "r²SCAN+rVV10 with spin–orbit coupling": 1.73, "G₀W₀ from r²SCAN, on HSE06's structure": 2.49}, "valence_band_from_the_vacuum_eV": {"HSE06": -6.38, "screened hybrid": -6.66, "r²SCAN+rVV10": -6.16, "rev-vdW-DF2": -6.16, "r²SCAN+rVV10 with spin–orbit coupling": -6.12}, "static_screening_length_in_r²SCAN+rVV10_Å": 42.2, "formation_energy_eV_per_formula_unit": {"HSE06": -2.92, "r²SCAN+rVV10": -2.78, "rev-vdW-DF2": -2.68}}, "formation_energy_when_neutral_eV": {"from fcc Pd, H₂ gas and bcc Mo": {"HSE06": 4.74, "r²SCAN+rVV10": 4.6, "rev-vdW-DF2": 4.55}, "on the two limits": "They are lower bounds, since a guest's own compounds with the host's elements may form first, which can raise them by several eV.", "Mo-rich, with Pd from fcc Pd and H from H₂ gas": {"HSE06": 4.74, "r²SCAN+rVV10": 4.6, "rev-vdW-DF2": 4.55}, "S-rich, with Pd from fcc Pd and H from H₂ gas": {"HSE06": 1.82, "r²SCAN+rVV10": 1.83, "rev-vdW-DF2": 1.88}}, "energy_to_part_it_into_its_two_neutral_defects_eV": {"HSE06": 2.21, "r²SCAN+rVV10": 2.11, "rev-vdW-DF2": 2.07}, "charge_with_the_Fermi_level_at_mid_gap": {"HSE06": "0", "screened hybrid": "0", "r²SCAN+rVV10": "0", "rev-vdW-DF2": "0"}, "charges_stable_within_the_gap": {"HSE06": [1, 0, -1], "screened hybrid": [1, 0, -1]}, "charge_transition_levels": [{"transition": "(+2/+1)", "from_the_vacuum_eV": {"HSE06": -6.81, "screened hybrid": -6.79, "r²SCAN+rVV10": -6.79, "rev-vdW-DF2": -6.78, "r²SCAN+rVV10 with spin–orbit coupling": -6.79}, "above_the_valence_band_eV": {"HSE06": -0.43, "screened hybrid": -0.13, "r²SCAN+rVV10": -0.63, "rev-vdW-DF2": -0.62, "r²SCAN+rVV10 with spin–orbit coupling": -0.67}, "below_the_conduction_band_eV": {"HSE06": 2.65, "screened hybrid": 2.89, "r²SCAN+rVV10": 2.4, "rev-vdW-DF2": 2.35, "r²SCAN+rVV10 with spin–orbit coupling": 2.4}}, {"transition": "(+1/0)", "from_the_vacuum_eV": {"HSE06": -5.69, "screened hybrid": -5.68, "r²SCAN+rVV10": -5.71, "rev-vdW-DF2": -5.79, "r²SCAN+rVV10 with spin–orbit coupling": -5.71}, "above_the_valence_band_eV": {"HSE06": 0.69, "screened hybrid": 0.98, "r²SCAN+rVV10": 0.45, "rev-vdW-DF2": 0.37, "r²SCAN+rVV10 with spin–orbit coupling": 0.41}, "below_the_conduction_band_eV": {"HSE06": 1.53, "screened hybrid": 1.77, "r²SCAN+rVV10": 1.32, "rev-vdW-DF2": 1.36, "r²SCAN+rVV10 with spin–orbit coupling": 1.32}}, {"transition": "(0/-1)", "from_the_vacuum_eV": {"HSE06": -4.76, "screened hybrid": -4.76, "r²SCAN+rVV10": -4.78, "rev-vdW-DF2": -4.84, "r²SCAN+rVV10 with spin–orbit coupling": -4.78}, "above_the_valence_band_eV": {"HSE06": 1.61, "screened hybrid": 1.9, "r²SCAN+rVV10": 1.38, "rev-vdW-DF2": 1.32, "r²SCAN+rVV10 with spin–orbit coupling": 1.34}, "below_the_conduction_band_eV": {"HSE06": 0.61, "screened hybrid": 0.85, "r²SCAN+rVV10": 0.39, "rev-vdW-DF2": 0.41, "r²SCAN+rVV10 with spin–orbit coupling": 0.39}}], "agreement_of_the_methods": "HSE06, r²SCAN+rVV10 and rev-vdW-DF2 agree on the sign of the formation energy from the elements, and span 0.19 eV, or 4% of the largest. HSE06, screened hybrid, r²SCAN+rVV10 and rev-vdW-DF2 agree on its charge at mid-gap. From the vacuum, the 4 functionals' (+2/+1) levels span 0.03 eV, or 1% of HSE06's gap. From the vacuum, the 4 functionals' (+1/0) levels span 0.11 eV, or 5% of HSE06's gap. From the vacuum, the 4 functionals' (0/-1) levels span 0.08 eV, or 4% of HSE06's gap.", "states": [{"charge": 2, "method": "HSE06", "net_spin_μB": 1, "structure": "One Pd lies 0.19 Å along the normal and 0.44 Å sideways from a site of Mo, with 5 S at 2.33 (×2), 2.34, 2.37 and 2.46 Å and 4 Mo at 2.83, 2.89, 3.12 and 3.36 Å. From it, that site's other neighbours are 1 S at 3.13 Å. One H lies 1.18 Å beyond the sheet's outer plane of atoms, leaning from its nearest atom, with 1 S at 1.35 Å. The Pd and the H are 4.47 Å apart.", "largest_moments_μB": ["Mo 0.44", "Mo 0.34"], "Bader_charges_e": ["Pd +0.26", "H +0.05"], "one_electron_levels_in_the_gap_eV": {"HSE06": ["0.07: up, filled, 64% on Mo, 33% on S", "1.00: up, empty, 56% on Mo, 37% on S, 8% on Pd", "1.34: up, empty, 51% on Mo, 37% on S, 13% on Pd", "1.76: up, empty, 63% on S, 28% on Pd, 9% on Mo", "2.03: up, empty, 77% on Mo, 22% on S", "0.97: down, empty, 58% on Mo, 35% on S, 6% on Pd", "1.25: down, empty, 56% on Mo, 36% on S, 7% on Pd", "1.42: down, empty, 52% on Mo, 35% on S, 12% on Pd", "1.82: down, empty, 64% on S, 27% on Pd, 9% on Mo"], "r²SCAN+rVV10 with spin–orbit coupling": ["0.06: filled", "0.49 (×2): empty", "0.72: empty", "0.85: empty", "0.91: empty", "1.13: empty", "1.19: empty", "1.52: empty"]}, "charge_correction_eV": 3.07, "nearest_atoms": ["Pd 1.41 0.88 -0.18", "H -1.41 -0.88 2.81", "S -0.61 -0.44 1.82", "S -0.43 -0.34 -1.25", "S 2.63 -0.33 1.45", "S 1.11 2.62 -1.67", "S 2.73 -0.39 -1.60", "S 1.12 2.51 1.48", "S -3.71 -0.35 1.63", "S -2.12 -3.16 1.65", "Mo 2.68 3.41 -0.07", "Mo 4.28 0.55 -0.05", "Mo -2.11 0.53 0.12", "Mo -0.47 3.37 -0.02", "Mo -0.53 -2.25 0.15", "Mo 2.68 -2.22 0.00", "S 4.27 2.41 -1.60", "S -2.03 2.42 1.58", "S 1.13 -3.13 1.61", "S 4.24 2.41 1.48"], "next_states_found": [{"higher_by_eV": {"HSE06": 0.22}, "net_spin_μB": 1, "structure": "One Pd lies 0.20 Å along the normal and 0.45 Å sideways from a site of Mo, with 5 S at 2.31 (×2), 2.34, 2.38 and 2.45 Å and 4 Mo at 2.83, 2.89, 3.12 and 3.36 Å. From it, that site's other neighbours are 1 S at 3.45 Å. One H lies 1.87 Å along the normal and 0.91 Å sideways from a site of Mo, with 1 S at 1.34 Å. The Pd and the H are 2.52 Å apart."}]}, {"charge": 1, "method": "HSE06", "net_spin_μB": 0, "structure": "One Pd lies 0.19 Å along the normal and 0.51 Å sideways from a site of Mo, with 5 S at 2.31 (×2), 2.34 (×2) and 2.48 Å and 4 Mo at 2.80 (×2) and 3.28 (×2) Å. From it, that site's other neighbours are 1 S at 3.15 Å. One H lies 1.16 Å beyond the sheet's outer plane of atoms, leaning from its nearest atom, with 1 S at 1.35 Å. The Pd and the H are 4.49 Å apart.", "largest_moments_μB": ["Mo 0.43", "Mo -0.43", "Mo 0.32", "Mo -0.32", "S 0.05", "S -0.05"], "Bader_charges_e": ["Pd +0.29", "H +0.03"], "one_electron_levels_in_the_gap_eV": {"HSE06": ["0.27: up, filled, 58% on Mo, 36% on S, 5% on Pd", "1.39: up, empty, 59% on Mo, 35% on S, 6% on Pd", "1.58: up, empty, 52% on Mo, 36% on S, 12% on Pd", "2.11: up, empty, 56% on S, 24% on Pd, 21% on Mo", "0.27: down, filled, 58% on Mo, 36% on S, 5% on Pd", "1.39: down, empty, 59% on Mo, 35% on S, 6% on Pd", "1.58: down, empty, 52% on Mo, 36% on S, 12% on Pd", "2.11: down, empty, 56% on S, 24% on Pd, 20% on Mo"], "r²SCAN+rVV10 with spin–orbit coupling": ["0.26 (×2): filled", "0.86 (×2): empty", "1.08 (×2): empty", "1.46 (×2): empty"]}, "charge_correction_eV": 0.78, "nearest_atoms": ["Pd 1.46 0.84 -0.18", "H -1.46 -0.84 2.79", "S -0.67 -0.38 1.79", "S -0.49 -0.28 -1.24", "S 1.00 2.57 -1.64", "S 2.73 -0.42 -1.64", "S 1.01 2.45 1.45", "S 2.63 -0.35 1.45", "S -2.19 -3.12 1.63", "S -3.80 -0.34 1.63", "Mo 4.24 0.54 -0.07", "Mo 2.59 3.40 -0.07", "Mo -2.22 0.58 0.13", "Mo -0.60 -2.21 0.13", "Mo -0.61 3.38 -0.02", "Mo 2.62 -2.22 -0.02", "S 4.18 2.41 -1.59", "S 4.15 2.40 1.47", "S -2.15 2.46 1.59", "S 1.06 -3.09 1.59"], "next_states_found": [{"higher_by_eV": {"HSE06": 0.02}, "net_spin_μB": 2, "structure": "One Pd lies 0.19 Å along the normal and 0.50 Å sideways from a site of Mo, with 5 S at 2.31 (×2), 2.34 (×2) and 2.50 Å and 4 Mo at 2.81 (×2) and 3.29 (×2) Å. From it, that site's other neighbours are 1 S at 3.14 Å. One H lies 1.16 Å beyond the sheet's outer plane of atoms, leaning from its nearest atom, with 1 S at 1.35 Å. The Pd and the H are 4.47 Å apart."}, {"higher_by_eV": {"HSE06": 0.16}, "net_spin_μB": 0, "structure": "One Pd lies 0.17 Å along the normal and 0.50 Å sideways from a site of Mo, with 5 S at 2.32 (×3), 2.35 and 2.47 Å and 4 Mo at 2.79, 2.87, 3.09 and 3.43 Å. From it, that site's other neighbours are 1 S at 3.13 Å. One H lies 1.15 Å beyond the sheet's outer plane of atoms, leaning from its nearest atom, with 1 S at 1.35 Å. The Pd and the H are 4.46 Å apart."}]}, {"charge": 0, "method": "HSE06", "net_spin_μB": 1, "structure": "One Pd lies 0.18 Å along the normal and 0.55 Å sideways from a site of Mo, with 5 S at 2.31 (×4) and 2.50 Å and 4 Mo at 2.76, 2.79, 3.25 and 3.38 Å. From it, that site's other neighbours are 1 S at 3.13 Å. One H lies 1.13 Å beyond the sheet's outer plane of atoms, leaning from its nearest atom, with 1 S at 1.35 Å. The Pd and the H are 4.47 Å apart.", "largest_moments_μB": ["Mo 0.35", "Mo 0.32", "Mo 0.20", "Mo -0.17", "S 0.14", "Pd 0.07", "S 0.05"], "Bader_charges_e": ["Pd +0.30", "H +0.01"], "one_electron_levels_in_the_gap_eV": {"HSE06": ["0.41: up, filled, 58% on Mo, 36% on S, 6% on Pd", "0.70: up, filled, 58% on Mo, 36% on S, 6% on Pd", "1.72: up, empty, 51% on Mo, 37% on S, 13% on Pd", "0.68: down, filled, 62% on Mo, 34% on S", "1.56: down, empty, 61% on Mo, 33% on S, 6% on Pd", "1.82: down, empty, 44% on Mo, 42% on S, 14% on Pd"], "r²SCAN+rVV10 with spin–orbit coupling": ["0.43: filled", "0.66 (×2): filled", "1.02: empty", "1.23: empty", "1.29: empty", "1.68 (×2): empty"]}, "nearest_atoms": ["Pd 1.48 0.81 -0.18", "H -1.48 -0.81 2.75", "S -0.69 -0.34 1.76", "S -0.52 -0.26 -1.25", "S 0.94 2.40 1.43", "S 0.93 2.53 -1.62", "S 2.73 -0.45 -1.66", "S 2.62 -0.38 1.45", "S -3.83 -0.32 1.63", "S -2.21 -3.10 1.62", "Mo 4.22 0.52 -0.07", "Mo 2.53 3.39 -0.06", "Mo -0.63 -2.18 0.11", "Mo -2.26 0.63 0.12", "Mo 2.60 -2.23 -0.03", "Mo -0.71 3.38 -0.01", "S 4.13 2.41 -1.59", "S 4.10 2.38 1.47", "S -2.23 2.48 1.60", "S 1.02 -3.07 1.57"], "next_states_found": [{"higher_by_eV": {"HSE06": 0.24}, "net_spin_μB": 1, "structure": "One Pd lies 0.20 Å along the normal and 0.55 Å sideways from a site of Mo, with 5 S at 2.30 (×2), 2.33 (×2) and 2.47 Å and 4 Mo at 2.76, 2.79, 3.25 and 3.38 Å. From it, that site's other neighbours are 1 S at 3.45 Å. One H lies 1.78 Å along the normal and 0.82 Å sideways from a site of Mo, with 1 S at 1.34 Å. The Pd and the H are 2.45 Å apart."}, {"higher_by_eV": {"HSE06": 0.25}, "net_spin_μB": 3, "structure": "One Pd lies 0.16 Å along the normal and 0.52 Å sideways from a site of Mo, with 5 S at 2.31 (×2), 2.33 (×2) and 2.58 Å and 4 Mo at 2.81 (×2) and 3.27 (×2) Å. From it, that site's other neighbours are 1 S at 3.13 Å. One H lies 1.14 Å beyond the sheet's outer plane of atoms, leaning from its nearest atom, with 1 S at 1.35 Å. The Pd and the H are 4.46 Å apart."}]}, {"charge": -1, "method": "HSE06", "net_spin_μB": 0, "structure": "One Pd lies 0.20 Å along the normal and 0.58 Å sideways from a site of Mo, with 5 S at 2.30 (×4) and 2.47 Å and 4 Mo at 2.75 (×2) and 3.35 (×2) Å. From it, that site's other neighbours are 1 S at 3.13 Å. One H lies 1.12 Å beyond the sheet's outer plane of atoms, leaning from its nearest atom, with 1 S at 1.35 Å. The Pd and the H are 4.46 Å apart.", "Bader_charges_e": ["Pd +0.32", "H -0.02"], "one_electron_levels_in_the_gap_eV": {"HSE06": ["0.69: filled, 62% on Mo, 34% on S", "1.00: filled, 59% on Mo, 35% on S, 6% on Pd", "1.97: empty, 46% on Mo, 40% on S, 14% on Pd"], "r²SCAN+rVV10 with spin–orbit coupling": ["0.69 (×2): filled", "0.95 (×2): filled", "1.45 (×2): empty"]}, "charge_correction_eV": 0.73, "nearest_atoms": ["Pd 1.45 0.84 -0.21", "H -1.45 -0.84 2.73", "S -0.66 -0.38 1.74", "S -0.49 -0.28 -1.25", "S 0.90 2.55 -1.65", "S 2.66 -0.49 -1.65", "S 0.92 2.39 1.41", "S 2.53 -0.40 1.41", "S -2.23 -3.14 1.63", "S -3.83 -0.36 1.63", "Mo 4.18 0.48 -0.08", "Mo 2.50 3.38 -0.08", "Mo -2.27 0.60 0.12", "Mo -0.62 -2.26 0.12", "Mo -0.74 3.37 -0.02", "Mo 2.55 -2.32 -0.02", "S 4.10 2.37 -1.60", "S 4.07 2.35 1.45", "S -2.23 2.44 1.59", "S 1.00 -3.15 1.59"], "next_states_found": [{"higher_by_eV": {"HSE06": 0.22}, "net_spin_μB": 2, "structure": "One Pd lies 0.17 Å along the normal and 0.58 Å sideways from a site of Mo, with 5 S at 2.31 (×4) and 2.56 Å and 4 Mo at 2.77 (×2), 3.28 and 3.37 Å. From it, that site's other neighbours are 1 S at 3.15 Å. One H lies 1.13 Å beyond the sheet's outer plane of atoms, leaning from its nearest atom, with 1 S at 1.35 Å. The Pd and the H are 4.47 Å apart."}, {"higher_by_eV": {"HSE06": 0.22}, "net_spin_μB": 0, "structure": "One Pd lies 0.23 Å along the normal and 0.59 Å sideways from a site of Mo, with 5 S at 2.29 (×2), 2.33 (×2) and 2.44 Å and 4 Mo at 2.76 (×2) and 3.35 (×2) Å. From it, that site's other neighbours are 1 S at 3.44 Å. One H lies 1.75 Å along the normal and 0.77 Å sideways from a site of Mo, with 1 S at 1.35 Å. The Pd and the H are 2.44 Å apart."}]}], "lowest_neutral_shapes_of_the_search": [{"method": "r²SCAN+rVV10, roughly, in the small cell", "above_the_lowest_eV": 0.0, "net_spin_μB": 1, "structure": "One Pd lies 0.19 Å along the normal and 0.55 Å sideways from a site of Mo, with 5 S at 2.32 (×2), 2.34 (×2) and 2.49 Å and 4 Mo at 2.77 (×2), 3.31 and 3.35 Å. From it, that site's other neighbours are 1 S at 3.15 Å. One H lies 1.13 Å beyond the sheet's outer plane of atoms, leaning from its nearest atom, with 1 S at 1.35 Å. The Pd and the H are 4.49 Å apart."}, {"method": "r²SCAN+rVV10, roughly, in the small cell", "above_the_lowest_eV": 0.19, "net_spin_μB": 1, "structure": "One Pd lies 0.21 Å along the normal and 0.56 Å sideways from a site of Mo, with 5 S at 2.31 (×2), 2.34 (×2) and 2.47 Å and 4 Mo at 2.77, 2.79, 3.27 and 3.38 Å. From it, that site's other neighbours are 1 S at 3.46 Å. One H lies 1.77 Å along the normal and 0.82 Å sideways from a site of Mo, with 1 S at 1.35 Å. The Pd and the H are 2.45 Å apart."}, {"method": "r²SCAN+rVV10, roughly, in the small cell", "above_the_lowest_eV": 1.49, "net_spin_μB": 1, "structure": "One Pd lies 0.31 Å along the normal and 0.54 Å sideways from a site of Mo, with 5 S at 2.32 (×2), 2.34, 2.44 and 2.48 Å and 4 Mo at 2.78, 2.83, 3.23 and 3.36 Å. From it, that site's other neighbours are 1 S at 3.30 Å. One H lies 1.21 Å beyond the sheet's outer plane of atoms, leaning from its nearest atom, with 1 S at 1.36 Å. Of the host's atoms, these have drawn apart: Mo–S from 2.40 to 2.86 Å. The Pd and the H are 2.73 Å apart."}], "run_times": ["r²SCAN+rVV10 single point in our DFT code (48 atoms): 16 s on 4 vCPUs (AMD EPYC).", "r²SCAN+rVV10 rough relaxations of the search, up to eight in turn, in our DFT code, 19 runs (49 atoms): 105 to 1,688 s each on 4 vCPUs (AMD EPYC 9755).", "relaxations with a learned potential, and not DFT (49 atoms): 11 s on one shared H100.", "r²SCAN+rVV10 single point in our DFT code, 7 runs (108 to 109 atoms): 28 to 143 s each on 16 vCPUs (AMD EPYC, AMD EPYC 9755, Intel Xeon 6975P-C).", "r²SCAN+rVV10 relaxation in our DFT code, 15 runs (109 atoms): 127 to 348 s each on 16 vCPUs (AMD EPYC 9755, Intel Xeon 6975P-C, Intel Xeon Platinum 8488C).", "HSE06 single point in our DFT code (108 atoms): 13 s on one H200.", "HSE06 relaxation in our DFT code, 19 runs (109 atoms): 13 to 92 s each on one H100.", "HSE06 search for a lower electronic state in our DFT code, 5 runs (109 atoms): 42 to 178 s each on one H100.", "r²SCAN+rVV10 search for a lower electronic state in our DFT code, 6 runs (109 atoms): 359 to 1,789 s each on 16 vCPUs (AMD EPYC 9755, Intel Xeon 6975P-C).", "screened hybrid single point in our DFT code (108 atoms): 24 s on one H200.", "screened hybrid single point with a search for a lower electronic state in our DFT code, 5 runs (109 atoms): 58 to 134 s each on one H100.", "rev-vdW-DF2 single point in our DFT code (108 atoms): 30 s on 16 vCPUs (AMD EPYC).", "rev-vdW-DF2 relaxation with a search for a lower electronic state in our DFT code, 5 runs (109 atoms): 128 to 582 s each on 16 vCPUs (AMD EPYC 9755).", "r²SCAN+rVV10 spin–orbit single point in our DFT code (108 atoms): 11 s on one H200.", "r²SCAN+rVV10 spin–orbit single point with a search for a lower electronic state in our DFT code, 5 runs (109 atoms): 18 to 41 s each on one H100."]}